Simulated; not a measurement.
{"formula": "Cd4MnSe5", "space_group": "I-4", "property": "magnetic ordering temperature, exchange couplings and magnons", "method": {"name": "r²SCAN+rVV10 fit to collinear orders' energies, with a classical Monte Carlo", "program": "The DFT code and UppASD 6.0.2", "known_error": "On insulators in our tests, it came within a quarter of the measured ordering temperature for 8 of 17, and was mostly too high."}, "notes": ["The couplings are from the energies of collinear orders, with the relaxed crystal held. 10 runs were made, in cells of up to 40 atoms. The k-meshes have 8 to 18 points.", "The Curie–Weiss temperature is much rougher than an ordering temperature, and can have the wrong sign where couplings compete.", "With the same couplings, quantum spins S would have mean-field and Curie–Weiss temperatures (S + 1)/S times as large as these classical ones.", "For Cr, Mn, Fe and Ni, r²SCAN's couplings are about 1.2 to 2.2 times too strong (judging by Alaei et al., arXiv:2504.15764). Classical spins order too low, which partly hides that in the temperature.", "The remaining notes are on the crystal's structure and ground state.", "Without a U, the gap in r²SCAN+rVV10 of a compound with moments on an open d shell can be several times too narrow.", "r²SCAN+rVV10 can choose the wrong magnetic order, or give one to a crystal that really has none."], "caution": "Some of these results are doubtful; see the notes after them.", "values": {"neel_temperature_K": null}, "structure": {"cell": {"a": 9.559, "c": 6.05}, "sites": [["Cd", "8g", 0.1006, 0.2977, 0.5007], ["Mn", "2a", 0, 0, 0], ["Se", "2c", 0, 0.5, 0.25], ["Se", "8g", 0.0961, 0.8062, 0.7599]], "relaxed_in": "r²SCAN+rVV10", "starting_structure": "a calculated one, made by putting other elements into a structure from the Materials Project or the Crystallography Open Database and relaxing it with the learned potential PET-OMat"}, "ground_state": {"method": "r²SCAN+rVV10", "program": "dft", "energy_above_hull_meV_per_atom": 9, "magnetic_order": "antiferromagnetic"}, "notes_on_the_results": {"notes": ["The fit is too poor for any of the figures below to be given as a value. Such a misfit comes from couplings of more than two spins, from orbitals that are filled differently in different orders, or from longer couplings than could be fitted.", "They are fitted to E = −Σ J e·e over pairs of unit vectors, so a positive J favours parallel spins. There are 2 couplings, out to 7.4 Å, which take in those of longer bonds. Of the couplings, 1 is too small to tell from none, and taken as none. The fit misses the energies by 0.40 meV per spin, where those energies span 5.1 meV per spin. The spins are Mn 5.0 μB, by the orders' net moments.", "The chief couplings in meV, each with the first atom's number of such neighbours and how their spins lie: Mn–Mn −0.60 (8 at 7.41 Å, opposed).", "All of one atom's couplings add up to: Mn +4.83 meV. In such a sum each counts as positive where it favours this order. In the model, parallel spins lie 4.8 meV per spin above this order, with the structure held.", "In the model this order is stable against every small turn, so no spiral, canting or other order lies lower.", "In a classical Monte Carlo (UppASD) it orders at 14 K, against 19 K in mean field. The Curie–Weiss temperature is −19 K for these classical spins.", "Magnons, by UppASD's linear spin-wave theory without anisotropy: their band is 1.9 meV wide, and long waves travel at 1.4 km/s in the fastest direction and 0.89 in the slowest."]}, "run_times": {"this_property": ["r²SCAN+rVV10 single point, 2 runs (20 atoms, 16 k-points, spin-polarised): 13 to 50 s each on 4 vCPUs.", "r²SCAN+rVV10 single point, 8 runs (spin-polarised): from 12 s (20 atoms, 16 k-points) to 41 s (40 atoms, 15 k-points) on 16 vCPUs (Intel Xeon), summing to 3.6 min.", "UppASD, classical Heisenberg Monte Carlo temperature scan with the model's ground state and spin waves (2 spins and 8 couplings per cell, supercells of some thousands of spins): 23 s on 16 vCPUs (AMD EPYC).", "Together these used 67 vCPU-minutes."]}}